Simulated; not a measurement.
{"formula": "La(OH)Br2", "space_group": "P2_1/m", "property": "refractive index and optical absorption", "method": {"name": "r²SCAN+rVV10 by independent particles, moved to HSE06's gap, without excitons, local fields, phonons or spin–orbit coupling", "program": "dft", "known_error": "In our tests on 54 crystals with direct gaps over 1.2 eV, it missed the refractive index measured below the gap by 3% on average, while Abbe numbers were about a quarter too high, and absorption near the edge was often only half the measured."}, "notes": ["r²SCAN+rVV10 misplaces the f levels of La, so the transitions from or to them are unreliable.", "The remaining notes are on the crystal's structure and ground state.", "The gap in r²SCAN+rVV10 is typically 20 to 30% too narrow, by our tests."], "caution": "Some of these results are doubtful; see the notes after them.", "values": {"refractive_index_at_long_wavelengths": 1.95, "electronic_permittivity": 3.79, "refractive_index_at_589_nm": 1.99, "refractive_index_at_589_nm_by_polarisation": {"at 23° from c": 1.97, "at 47° from a": 1.99, "along b": 2.0}, "birefringence_at_long_wavelengths": 0.023, "birefringence_at_589_nm": 0.022, "abbe_number": 34, "onset_of_direct_absorption_at_1_per_μm_eV": 5.38, "onset_above_band_gap_eV": 0.56, "onset_of_direct_absorption_at_10_per_μm_eV": 5.71, "direct_absorption_at_589_nm_per_μm": 0, "efficiency_of_an_ideal_solar_cell_0.5_μm_thick_by_direct_absorption_percent": 0.0}, "structure": {"cell": {"a": 6.059, "b": 4.074, "c": 9.103, "beta": 113.26}, "sites": [["La", "2e", -0.0881, 0.25, 0.2292], ["O", "2e", 0.8867, 0.25, 0.7246], ["H", "2e", 0.712, 0.25, 0.6788], ["Br", "2e", 0.2928, 0.25, 0.5896], ["Br", "2e", 0.308, 0.25, 0.064]], "relaxed_in": "r²SCAN+rVV10", "starting_structure": "a calculated one from the Alexandria database"}, "ground_state": {"method": "r²SCAN+rVV10", "program": "dft", "energy_above_hull_meV_per_atom": 31, "magnetic_order": "none"}, "notes_on_the_results": {"notes": ["Every transition is moved up by 1.13 eV, which makes the least direct gap 5.27 eV, as in HSE06. The band gap in HSE06 is 4.82 eV, and without phonons nothing is absorbed between the two.", "The transition across r²SCAN+rVV10's least direct gap, at Γ, is forbidden or nearly so: its Kane energy 2|p|²/m is under 0.01 eV. The first transition at that point whose mean Kane energy is 1 eV or more lies 1.48 eV higher.", "Some polarisation reaches 1 per μm at 5.34 eV, and at 5.50 eV all of them do, a spread of 0.16 eV. The first polarisation lies along b and the last nearly perpendicular to the bc plane, 90° apart.", "Up to 12 eV, the mean ε₂, smoothed by 0.1 eV, has a peak of 6.9 at 7.7 eV.", "Spin–orbit coupling, which is left out, narrows the least direct gap by 0.09 eV, and may move the onsets by as much.", "The onsets share the error of HSE06's gap. In our tests on crystals other than halides to which it gave 4 to 6 eV, HSE06 missed 14 measured band gaps by 0.4 eV on average, nearly always too narrow, and 28 edges of absorption by as much, either way.", "The remaining notes are on the crystal's structure and ground state.", "The crystal's relaxation moved far from the starting structure.", "The crystal's strongest bonds, judged by their lengths, formed layers before its relaxation, and now form a three-dimensional network."]}, "run_times": {"this_property": ["HSE06 single point with band energies (10 atoms, 30 k-points, bands at 7 k-points): 11 s on 16 vCPUs (AMD EPYC).", "r²SCAN+rVV10 single point with independent-particle optics (10 atoms, 90 k-points, 45-point k-mesh for the optics, 96 bands, k·p interpolation between the k-points): 48 s on 4 vCPUs (AMD EPYC).", "r²SCAN+rVV10 single point with independent-particle optics (10 atoms, 90 k-points, 1 k-point for the optics, 46 empty bands): 17 s on 4 vCPUs (AMD EPYC).", "Together these used 7.3 vCPU-minutes."]}}